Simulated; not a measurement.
{"formula": "Pt2InSn", "space_group": "P-6m2", "property": "Mössbauer parameters", "of": {"nucleus": "119Sn"}, "method": {"name": "r²SCAN", "program": "dft", "known_error": "In our tests its isomer shifts missed 27 measured ones by 0.12 mm/s on average, and its splittings were typically a quarter off, and too large for tin(II)."}, "notes": ["The parameters are for atoms at rest. Velocities are for the γ ray of 23.87 keV. The splitting has the sign of eQVzz, for the excited level's tabulated quadrupole moment Q of −132 mb (Stone, IAEA, INDC(NDS)-0833, 2021).", "The isomer shift is against CaSnO₃ or SnO₂, from the density at the nucleus by a straight line that is fitted to the measured shifts of 27 sites. How well it ranks similar crystals hasn't been tested.", "Spin–orbit coupling is left out, which can move the gradients at and beside Pt, In and Sn. In our tests it moved some heavy elements' by next to nothing, and Bi's in Bi₂Se₃ by over half."], "structure": {"cell": {"a": 4.12, "c": 5.519}, "sites": [["Pt", "2g", 0, 0, 0.251], ["In", "1c", "1/3", "2/3", 0], ["Sn", "1f", "2/3", "1/3", 0.5]], "relaxed_in": "r²SCAN", "starting_structure": "a calculated one from the Open Quantum Materials Database"}, "values": {"sites": {"Sn": {"isomer_shift_mm_per_s": 1.82, "quadrupole_splitting_mm_per_s": -0.48, "Vzz_1e21_V_per_m2": 5.83, "asymmetry": 0, "Vzz_axis": "along c"}}}, "ground_state": {"method": "r²SCAN", "program": "dft", "energy_above_hull_meV_per_atom": 1, "magnetic_order": "none"}, "notes_on_the_results": {"notes": ["By Löwdin's projections, Sn's valence shell holds 1.47 s and 2.47 p electrons, of which the p orbital along the axis of Vzz holds 0.78 electrons, and the two across it 0.85 each on average. These counts move charge from anions to cations, so they compare only between sites with like neighbours, and to about 0.03 electron. In our tests an imbalance of under 0.2 electron followed the gradient poorly. In a few test crystals an s electron was worth about +3.6 mm/s of shift, and a p electron −0.4."]}, "run_times": {"this_property": ["r²SCAN single point with electric field gradients (4 atoms, 14,580 k-points): 22 s on 16 vCPUs (AMD EPYC).", "r²SCAN single point with electric field gradients (4 atoms, 6,000 k-points): 30 s on 4 vCPUs (AMD EPYC).", "r²SCAN single point (4 atoms, 3,072 k-points): 30 s on 4 vCPUs (AMD EPYC).", "Together these used 9.9 vCPU-minutes."]}}